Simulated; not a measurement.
{"formula": "CaIn2F8", "space_group": "C2/m", "property": "relaxed structure and formation energy", "method": {"name": "r²SCAN", "program": "dft", "known_error": "On oxides and halides in our tests, it missed measured formation enthalpies by 0.07 eV per atom and volumes by 1% on average. Its competing phases and elements may have used any of our builds. Put on one zero, their energies agreed within 0.13 meV per atom in nine of ten, but about one magnetic run in fifty ended in another state."}, "notes": ["A learned potential took the relaxation's first steps, and DFT finished it. No distortion of lower symmetry was looked for, except any that an order of spins or orbitals brings, so the crystal may be unstable against one.", "The hull is built from a list of measured and predicted phases of these elements, in the same method. Most of those were relaxed by a learned potential and then loosely by DFT, which in a few left the potential's cell as it was.", "A label such as F1 counts that element's sites, in the structure's order.", "The formation energy is relative to fcc Ca, tetragonal In and F₂ molecules.", "Our list of phases has no other structure of this formula, so none was compared.", "The gap of a halide in r²SCAN is typically 25 to 35% too narrow, by our tests."], "values": {"formation_energy_eV_per_atom": -3.164, "energy_above_hull_meV_per_atom": 33, "cohesive_energy_eV_per_atom": 4.43, "band_gap_eV": 5.46, "gap_is_direct": true, "least_direct_gap_eV": 5.46, "density_g_per_cm3": 4.39, "volume_Å3_per_atom": 14.5, "magnetic_order": "none", "dimensions_of_bonding": 3, "is_polar": false, "nearest_neighbours_Å": {"In–F": 2.02, "Ca–F": 2.16}, "neighbours": {"Ca": "6 F (2 at 2.16 and 4 at 2.32 Å) [CaF₆ octahedron, angles 67 to 113°]", "In": "7 F at 2.02 to 2.20 Å", "F1": "1 In at 2.02 Å and 1 Ca at 2.16 Å", "F2": "2 In at 2.10 and 2.15 Å (107° apart)", "F3": "2 In at 2.17 and 2.20 Å and 1 Ca at 2.32 Å"}, "shortest_distances_of_other_pairs_Å": {"In–In": 3.41, "Ca–In": 3.67}, "lowest_mixture_of_other_formulas": [{"formula": "InF3", "space_group": "R-3c", "share_of_atoms": 0.727, "formation_energy_eV_per_atom": -2.804, "structure_is_from": "the Materials Project"}, {"formula": "CaF2", "space_group": "Fm-3m", "share_of_atoms": 0.273, "formation_energy_eV_per_atom": -4.245, "structure_is_from": "the Materials Project"}], "energy_above_that_mixture_meV_per_atom": 33}, "structure": {"cell": {"a": 8.886, "b": 6.689, "c": 5.512, "beta": 103.21}, "sites": [["Ca", "2a", 0, 0, 0], ["In", "4i", 0.3192, 0, 0.5561], ["F", "4i", 0.1883, 0, 0.811], ["F", "4i", 0.438, 0, 0.2683], ["F", "8j", 0.1433, 0.1921, 0.3206]], "relaxed_in": "r²SCAN", "before_relaxation": {"source": "a calculated one from the Alexandria database", "space_group": "C2/m", "cell": {"a": 9.03, "b": 6.803, "c": 5.558, "beta": 102.98}, "sites": [["Ca", "2a", 0, 0, 0], ["In", "4i", 0.3192, 0, 0.556], ["F", "4i", 0.1869, 0, 0.81], ["F", "4i", 0.4391, 0, 0.2676], ["F", "8j", 0.1444, 0.1921, 0.318]]}}, "notes_on_the_results": {"notes": ["Through its 6 F, Ca shares edges with 2 In, and corners with 6 In. Through its 7 F, In shares edges with 1 Ca and 3 In, and corners with 3 Ca.", "The relaxed crystal is itself among the listed phases, one from Alexandria.", "No moments survive from a start with parallel spins.", "The band gap is direct, at Γ. The valence bands are as high at the zone-boundary point k = (0, 0, 0.5), to within 0.01 eV. Here k is in the reciprocal axes of the conventional cell."]}, "run_times": {"relaxation_and_ground_state": ["The learned potential PET-MAD, first guess at the structure, which DFT may not use (11 atoms): 14 s on 4 vCPUs (AMD EPYC).", "r²SCAN single point, 2 runs (11 atoms): 12 s (64 k-points, spin-polarised) and 14 s (245 k-points) on 4 vCPUs (AMD EPYC).", "r²SCAN relaxation (11 atoms, 64 k-points, 6 steps): 12 s on 4 vCPUs (AMD EPYC).", "r²SCAN single point with band energies (11 atoms, 60 k-points, bands at 129 k-points): 8 s on 16 vCPUs (AMD EPYC).", "r²SCAN single point with band energies (11 atoms, 60 k-points, bands at 22 k-points): 7 s on 4 vCPUs (AMD EPYC).", "Together these used 6.1 vCPU-minutes."]}}